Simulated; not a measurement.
{"formula": "InAlO3", "space_group": "P6_3/mmc", "property": "band gap's change with temperature", "method": {"name": "the non-adiabatic theory of Allen, Heine and Cardona, with r²SCAN's electrons and harmonic phonons from displaced atoms in a supercell, and a learned potential's thermal expansion", "program": "VASP 6.6.1, with our DFT code for the Born charges, the electronic permittivity and the expansion's effect on the gap; UPET 0.3.1 for the learned potentials; phonopy 4.13.0 to test the phonons; and our own scripts for the force constants, the longest polar waves, Fröhlich's estimate and the expansion", "known_error": "In our tests on tetrahedral group IV, III–V and II–VI semiconductors, 12 slopes near 300 K were typically 12% off measurement, mostly too gentle, and 15 zero-point shifts 40% off (most against the values in Miglio et al., arXiv:2011.12765), mostly too large in size, but other crystals may err far more: in LiH the method missed nearly all of the gap's measured fall from 0 to 300 K."}, "notes": ["Each shift, and each change of the cell, is from the static crystal, whose atoms are at rest. A band edge's shift is positive upward in energy. The edges' wave vectors are the ground state's, and a real or warm crystal may order its valleys otherwise. Excitons, spin–orbit coupling and the phonons' anharmonicity are left out.", "The thermal expansion is by the quasi-harmonic approximation to first order, in the learned potential PET-OMAD, on a structure that the potential relaxed and DFT didn't. Its strains are put on the cell that is given, and DFT gives their effect on the gap.", "Such potentials' expansions are typically 10 to 20% off measurement, and sometimes far more, and they often err on which axis expands more.", "The phonons were calculated in one supercell, of 90 atoms and with one wave vector for its electrons, and interpolated to a mesh of 24×24×6, with a correction for longer polar waves.", "A broadening of the levels by 20 meV leaves the polar phonons' part of the slope unsure by about 20%, and usually too steep.", "Fröhlich's binding, αħω, is what the field of the polar phonons alone would give a carrier at its band edge, and is only for comparison. Its mass is the square of the mean of √m over directions and over the edge's bands, a polar phonon's energy from the edge.", "A band edge's k is in the reciprocal vectors of the cell that is given.", "The gap at 300 K is the ground state's gap plus the shift, so it has that gap's error.", "The remaining notes are on the crystal's structure and ground state.", "The gap in r²SCAN is typically 20 to 30% too narrow, by our tests."], "structure": {"cell": {"a": 3.251, "c": 11.871}, "sites": [["In", "2a", 0, 0, 0], ["Al", "2c", "1/3", "2/3", 0.25], ["O", "2b", 0, 0, 0.25], ["O", "4f", "1/3", "2/3", 0.0917]], "relaxed_in": "r²SCAN", "starting_structure": "a calculated one from the Materials Project"}, "values": {"slope_at_300_K_meV_per_K": -0.69, "zero_point_shift_meV": -516, "shift_at_300_K_meV": -610, "change_from_0_to_300_K_meV": -94, "band_gap_at_300_K_in_r²SCAN_eV": 2.43, "by_vibrations_at_a_fixed_lattice": {"slope_at_300_K_meV_per_K": -0.57, "zero_point_shift_meV": -456, "shift_at_300_K_meV": -533}, "by_thermal_expansion": {"slope_at_300_K_meV_per_K": -0.13, "zero_point_shift_meV": -60, "shift_at_300_K_meV": -77}, "valence_edge_at_a_fixed_lattice": {"at": "a point near k = (0.25, 0, 0)", "slope_at_300_K_meV_per_K": 0.34, "zero_point_shift_meV": 303, "shift_at_300_K_meV": 347}, "conduction_edge_at_a_fixed_lattice": {"at": "Γ", "slope_at_300_K_meV_per_K": -0.23, "zero_point_shift_meV": -153, "shift_at_300_K_meV": -186}, "frohlich_coupling": {"hole": 3.1, "electron": 1.2}, "frohlich_binding_meV": {"hole": 254, "electron": 100}, "frohlich_mass_m_e": {"hole": 2.0, "electron": 0.3}, "mean_electronic_permittivity": 3.6, "mean_static_permittivity": 9.7, "mean_polar_phonon_meV": 82, "mean_phonon_meV": 51, "rms_displacement_along_one_axis_pm": {"O": {"0 K": 5.0, "300 K": 6.6}, "Al": {"0 K": 4.2, "300 K": 5.7}, "In": {"0 K": 3.2, "300 K": 6.2}}, "volume_change_in_a_learned_potential_percent": {"0 K": 0.8, "300 K": 1.01}, "axes_change_at_300_K_in_a_learned_potential_percent": {"a": 0.37, "c": 0.28}}, "ground_state": {"method": "r²SCAN", "program": "our DFT code", "energy_above_hull_meV_per_atom": 32, "band_gap_eV": 3.04, "magnetic_order": "none"}, "notes_on_the_results": {"notes": ["A second learned potential, PET-MAD, gives its own expansion, likewise of a structure that it relaxed, which moves the gap by −57 meV at 0 K and −73 meV at 300 K, with a slope of −0.120 meV/K.", "Halving that mesh moves the shifts at 0 and 300 K by 24 and 20 meV, and the slope by 0.03 meV/K.", "In VASP's runs for the vibrations, the gap between the wave vectors of the ground state's edges is 3.03 eV before any shift.", "The remaining notes are on the crystal's structure and ground state.", "An estimate puts this formula's other structure higher. It rests on a stored DFT result in our DFT code's r²SCAN+rVV10, shifted by a fit to the scale of our DFT code's r²SCAN. Only the shift depends on a structure that a learned potential relaxed."]}, "run_times": {"this_property": ["Our DFT code, r²SCAN single point, 8 runs (10 atoms): from 5 s (98 k-points) to 10 s (576 k-points) on 4 vCPUs (AMD EPYC), summing to 69 s.", "Our DFT code, r²SCAN DFPT permittivity and Born charges with their ground state (10 atoms, 98 k-points, further k-points of its own for the field's response): 10 s on 4 vCPUs (AMD EPYC 9R45).", "The learned potential PET-OMAD, relaxation, and quasi-harmonic phonons in supercells (10-atom unit cell): 44 s on 4 vCPUs (Intel Xeon).", "Our DFT code, r²SCAN single point with band energies, 7 runs (10 atoms, 98 k-points, bands at 45 k-points): 6 to 9 s each on 4 vCPUs (AMD EPYC), summing to 51 s.", "The learned potential PET-MAD, relaxation, and quasi-harmonic phonons in supercells (10-atom unit cell): 3.2 min on 4 vCPUs (AMD EPYC)."]}}